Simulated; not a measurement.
{"reaction": "Hf(NEtMe)4 → Hf(NEtMe)3 + NEtMe", "what": "Loss of NEtMe from tetrakis(ethylmethylamido)hafnium (TEMAH) as a radical, in the gas", "ligands": {"NEtMe": "ethylmethylamido"}, "about": "Each species is calculated as one uncharged molecule in vacuum, in its lowest form found, whatever its form in a real solid, liquid or vapour. Molecules are chosen to fill series, and some have never been made.", "series": ["Loss of NEtMe from M(NEtMe)4 as a radical, in the gas", "Loss of X from HfX4 as a radical, in the gas", "Loss of NEtMe from Hf(NEtMe)3Z as a radical, in the gas", "Loss of NEtMe from Hf(NEtMe)Z3 as a radical, in the gas", "Loss of NEtMe from Hf(NEtMe)ₙCp₄₋ₙ as a radical, in the gas"], "method": {"program": "The DFT code, in Gaussian basis sets, with all electrons and scalar relativity (X2C).", "structures": "Shapes, conformers and spins were searched with the learned potential OrbMol-v2. The lowest few of each spin were then relaxed in PBE0-D3(BJ), which also gave the harmonic vibrations. That used x2c-TZVPPall on C and H, and the energies' basis on other atoms.", "energies": "Single points on those structures, each with a search for lower electronic states, in x2c-TZVPPall (quadruple zeta from K on) with added diffuse functions, and with no counterpoise correction. Open shells are unrestricted, and so is a singlet where that lowers it. Each species has the spin that is lowest in ωB97M-V, which is the main method. ωB97M(2) is a double hybrid. Its second-order term can fail badly for a partly filled d shell, above all in the first row.", "thermal_terms": "An ideal gas at 1 bar, of rigid rotors with PBE0-D3(BJ)'s unscaled harmonic vibrations. The entropy of modes under about 100 cm⁻¹ is damped by Grimme's formula. Only one conformer counts, so entropies and free energies of floppy molecules are rough. All the methods share these terms, and the spin–orbit shift.", "charges_and_bond_orders": "Intrinsic charges and spin populations come from the DFT code's own form of intrinsic atomic orbitals, and bond orders are Wiberg–Mayer indices in similar orbitals.", "spin_orbit_coupling": "Its shift is that of self-consistent two-component PBE0, in a triple-zeta basis with spin–orbit core potentials on heavy atoms. A light degenerate radical has its first-order lowering instead, and a free F, Cl or Br atom has its hydride's shift plus that lowering (an atom's from the DFT code's built-in PBE atom)."}, "check_against_measurements": "This reaction counts as unchecked, as the check had too few cases like it. On 30 measured transition metals' bond enthalpies (nearly all to F, Cl or methyl, and none of them to Zr or Hf), ωB97M-V is off by a mean of 18 kJ/mol (4.8%), and passes the marks that were set beforehand.", "check_of_the_search": "Of 139 random reactions that were searched again, with 2.5 times the effort and other random starts, 0 of 263 species and 2 of 32 saddles came out over 4 kJ/mol lower. The largest fall in a barrier was 41 kJ/mol (13%). The reaction enthalpies moved by a mean of 0.1 kJ/mol (0.04%). That leaves out 1 whose repeat hadn't ended.", "products_less_reactants": {"enthalpy_at_298_K_kJ_per_mol": {"ωB97M-V": 398.1, "PBE0-D3(BJ)": 376.6, "r²SCAN-D4": 363.4, "ωB97M(2)": 398.8}, "agreement": "The 4 values agree on its sign. They span 35 kJ/mol, or 9% of ωB97M-V's.", "its_parts_kJ_per_mol": {"ωB97M-V electronic energy": 409.5, "spin–orbit shift": -0.1, "PBE0-D3(BJ) zero-point energy": -12.0, "heating to 298 K": 0.7}, "PBE0-D3(BJ)_entropy_at_298_K_J_per_mol_K": 206, "ωB97M-V_Gibbs_energy_at_1_bar_kJ_per_mol": {"298 K": 337, "500 K": 293, "700 K": 251}, "D3(BJ)_dispersion's_part_of_PBE0's_value_kJ_per_mol": 28.3}, "the_broken_bond_in_PBE0-D3(BJ)": {"ligand": "NEtMe", "distances_Å": {"Hf–N": 2.05}, "bond_order": 0.93, "relaxed_force_constant_N_per_m": 283, "ligand's_intrinsic_charge_e": -0.35, "ligand's_Bader_charge_e": -0.62, "electronic_energy_to_part_the_unrelaxed_fragments_kJ_per_mol": 413, "their_relaxation_afterwards_kJ_per_mol": {"the rest": -24, "the ligand": -2}}, "ceilings_on_the_rate": {"method": "A rough ceiling, as no path was searched: the equilibrium constant, times the rate at which the two products would rejoin if every collision of hard spheres 5 Å across did so, and at most kT/h. A barrier to rejoining, a change of spin or the need to line up makes the real rate lower, perhaps by powers of ten. It's the forward rate alone, in the high-pressure limit, so a small molecule at a reactor's pressure can be far slower, and a surface far faster. The rates aren't checked against measurements, and an error of 10 kJ/mol changes one 8-fold at 300 °C. The methods share their entropies, whose error can be tenfold too, and isn't in the spread.", "200 °C": {"log10_of_the_rate_per_s": {"ωB97M-V": -23.3, "PBE0-D3(BJ)": -20.9, "r²SCAN-D4": -19.5, "ωB97M(2)": -23.4}, "spread_across_methods_in_powers_of_ten": 3.9, "in_ωB97M-V": {"set_by": "the products' parting", "ΔH_kJ_per_mol": 396, "log10_of_the_prefactor_of_exp(−ΔH/RT)_per_s": 20.5}}, "300 °C": {"log10_of_the_rate_per_s": {"ωB97M-V": -15.6, "PBE0-D3(BJ)": -13.7, "r²SCAN-D4": -12.5, "ωB97M(2)": -15.7}, "spread_across_methods_in_powers_of_ten": 3.2, "in_ωB97M-V": {"set_by": "the products' parting", "ΔH_kJ_per_mol": 395, "log10_of_the_prefactor_of_exp(−ΔH/RT)_per_s": 20.4}}, "400 °C": {"log10_of_the_rate_per_s": {"ωB97M-V": -10.3, "PBE0-D3(BJ)": -8.6, "r²SCAN-D4": -7.6, "ωB97M(2)": -10.3}, "spread_across_methods_in_powers_of_ten": 2.7, "in_ωB97M-V": {"set_by": "the products' parting", "ΔH_kJ_per_mol": 394, "log10_of_the_prefactor_of_exp(−ΔH/RT)_per_s": 20.3}}}, "species": [{"species": "Hf(NEtMe)4", "name": "tetrakis(ethylmethylamido)hafnium (TEMAH)", "formula": "C12H32HfN4", "spin": "singlet", "starts_relaxed": {"by the learned potential": 84, "by DFT, until clearly higher": 2}, "in_PBE0-D3(BJ)": {"bonds_to_the_centre": [{"ligand": "NEtMe", "count": 3, "distances_Å": {"Hf–N": 2.048}, "bond_order": 0.94, "relaxed_force_constant_N_per_m": 288, "ligand's_intrinsic_charge_e": -0.34}, {"ligand": "NEtMe", "count": 1, "distances_Å": {"Hf–N": 2.036}, "bond_order": 0.96, "relaxed_force_constant_N_per_m": 293, "ligand's_intrinsic_charge_e": -0.33}], "angles_degrees": {"N–Hf–N": [107, 108, 109, 110, 114]}, "centre's_charge_e": {"intrinsic": 1.36, "Bader": 2.45}, "dipole_moment_D": 0.15, "highest_filled_level_eV": -5.69, "orbital_gap_eV": 5.45, "zero_point_energy_kJ_per_mol": 1152.6, "entropy_at_298_K_J_per_mol_K": 720, "strongest_harmonic_infrared_bands_[cm⁻¹,km/mol]": [[1069, 111], [1181, 118], [2941, 194], [2952, 159], [2961, 570]], "atoms_Å": "Hf 0.000 0.000 0.000; C 0.936 -0.985 -2.979; C 0.595 0.491 -3.031; N 0.204 1.038 -1.754; C -0.120 2.440 -1.871; H 1.747 -1.184 -2.273; H 0.074 -1.584 -2.675; H 1.261 -1.336 -3.959; H -0.208 0.647 -3.771; H 1.464 1.048 -3.420; H -0.424 2.857 -0.909; H 0.737 3.026 -2.235; H -0.948 2.609 -2.575; C -3.308 1.913 1.786; C -2.203 0.905 2.073; N -0.964 1.160 1.375; C -0.288 2.355 1.823; H -3.524 1.955 0.716; H -3.032 2.917 2.111; H -4.225 1.638 2.311; H -2.020 0.881 3.160; H -2.551 -0.096 1.803; H -0.824 3.278 1.563; H 0.707 2.429 1.370; H -0.144 2.356 2.914; C -2.868 -0.695 -1.367; C -2.246 -1.984 -0.866; N -0.989 -1.787 -0.183; C -0.435 -3.050 0.243; H -2.217 -0.190 -2.085; H -3.065 -0.002 -0.545; H -3.820 -0.896 -1.861; H -2.958 -2.492 -0.195; H -2.108 -2.670 -1.720; H 0.524 -2.912 0.745; H -0.263 -3.726 -0.609; H -1.106 -3.575 0.939; C 2.524 -0.011 3.127; C 1.921 -0.920 2.064; N 1.866 -0.354 0.732; C 3.159 -0.130 0.140; H 2.496 -0.496 4.105; H 1.967 0.924 3.191; H 3.566 0.227 2.907; H 0.900 -1.179 2.379; H 2.476 -1.872 2.046; H 3.752 -1.057 0.100; H 3.757 0.612 0.684; H 3.047 0.239 -0.881"}}, {"species": "Hf(NEtMe)3", "name": "tris(ethylmethylamido)hafnium", "formula": "C9H24HfN3", "spin": "doublet", "⟨S²⟩_in_ωB97M-V": 0.752, "starts_relaxed": {"by the learned potential": 48, "by DFT, until clearly higher": 2}, "in_PBE0-D3(BJ)": {"bonds_to_the_centre": [{"ligand": "NEtMe", "count": 1, "distances_Å": {"Hf–N": 2.036}, "bond_order": 0.98, "relaxed_force_constant_N_per_m": 294, "ligand's_intrinsic_charge_e": -0.34}, {"ligand": "NEtMe", "count": 2, "distances_Å": {"Hf–N": 2.019}, "bond_order": 1.03, "relaxed_force_constant_N_per_m": 301, "ligand's_intrinsic_charge_e": -0.3}], "angles_degrees": {"N–Hf–N": [111, 114, 117]}, "centre's_charge_e": {"intrinsic": 0.96, "Bader": 1.85}, "centre's_intrinsic_spin_population": 0.97, "dipole_moment_D": 0.94, "highest_filled_level_eV": -3.83, "orbital_gap_eV": 3.06, "zero_point_energy_kJ_per_mol": 862.9, "entropy_at_298_K_J_per_mol_K": 612, "strongest_harmonic_infrared_bands_[cm⁻¹,km/mol]": [[1283, 191], [2952, 243], [2960, 116], [2973, 321], [3004, 131]], "atoms_Å": "Hf 0.000 0.000 0.000; C -1.731 -0.628 2.619; C -2.648 0.007 1.591; N -1.995 0.249 0.325; C -2.918 0.779 -0.649; H -2.268 -0.818 3.549; H -1.342 -1.585 2.256; H -0.880 0.015 2.857; H -3.052 0.949 1.996; H -3.519 -0.648 1.436; H -3.367 1.723 -0.308; H -2.415 0.984 -1.596; H -3.744 0.082 -0.850; C 2.233 1.950 -1.961; C 1.326 1.049 -2.769; N 0.449 0.250 -1.952; C -0.409 -0.603 -2.747; H 2.895 1.368 -1.319; H 2.853 2.557 -2.623; H 1.653 2.621 -1.323; H 0.726 1.660 -3.462; H 1.938 0.393 -3.407; H 0.166 -1.314 -3.355; H -1.069 -1.208 -2.106; H -1.055 -0.025 -3.424; C -0.003 2.897 2.005; C 1.252 2.062 2.156; N 1.268 0.927 1.275; C 2.525 0.213 1.295; H -0.098 3.269 0.982; H -0.899 2.316 2.230; H 0.023 3.754 2.680; H 2.132 2.694 1.955; H 1.355 1.737 3.205; H 3.368 0.854 0.998; H 2.503 -0.640 0.596; H 2.755 -0.210 2.283"}}, {"species": "NEtMe", "name": "ethylmethylaminyl radical", "formula": "C3H8N", "smiles": "CC[N]C", "spin": "doublet", "⟨S²⟩_in_ωB97M-V": 0.754}], "run_times": ["search over shapes, conformers and spins, with the learned potential OrbMol-v2, 3 runs (12 to 49 atoms): 22 to 812 s each on 4 vCPUs (AMD EPYC, Intel Xeon).", "PBE0-D3(BJ) relaxations and vibrations, in the DFT code (49 atoms): 714 s on 32 vCPUs (AMD EPYC).", "single points in four functionals, with PBE0's charges and bond orders, in the DFT code (49 atoms): 196 s on 32 vCPUs (AMD EPYC).", "PBE0-D3(BJ) relaxations and vibrations, in the DFT code (37 atoms): 921 s on 16 vCPUs (AMD EPYC).", "single points in four functionals, with PBE0's charges and bond orders, in the DFT code (37 atoms): 300 s on 16 vCPUs (AMD EPYC).", "PBE0-D3(BJ) relaxations and vibrations, in the DFT code (12 atoms): 32 s on 4 vCPUs (AMD EPYC).", "single points in four functionals, with PBE0's charges and bond orders, in the DFT code (12 atoms): 47 s on 4 vCPUs (AMD EPYC).", "PBE0 single points without and with spin–orbit coupling, in the DFT code, 2 runs (37 to 49 atoms): 24 to 122 s each on 16 vCPUs (AMD EPYC).", "PBE0 single points without and with spin–orbit coupling, in the DFT code (12 atoms): 33 s on 4 vCPUs (AMD EPYC).", "PBE0-D3(BJ) single points of the two unrelaxed fragments, in the DFT code (37 atoms): 15 s on 16 vCPUs (AMD EPYC)."]}